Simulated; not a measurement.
{"formula": "CrVS3", "space_group": "R-3", "property": "magnetic ground state among collinear orders", "method": {"name": "r²SCAN", "program": "dft", "known_error": "On insulators without a U in our tests, it told rightly whether a magnet has a net moment or is an antiferromagnet in 124 of 135, missed measured ordered moments by 0.4 μB on average, and gave an order to 9 of 22 that really have none. Its competing phases and elements may have used any of our builds. Put on one zero, their energies agreed within 0.13 meV per atom in nine of ten, but about one magnetic run in fifty ended in another state."}, "notes": ["The moments are spins alone, and a site's is that within a sphere whose radius is about 0.4 of its atom's shortest bond."], "caution": "Some of these results are doubtful; see the notes after them.", "structure": {"cell": {"a": 5.99, "c": 16.458}, "sites": [["Cr", "6c", 0, 0, 0.1583], ["V", "6c", 0, 0, 0.3402], ["S", "18f", -0.0153, 0.3344, 0.5822]], "relaxed_in": "r²SCAN", "starting_structure": "a calculated one from the Alexandria database"}, "values": {"magnetic_order": "antiferromagnetic", "kind_of_order_is_decided_in_this_method": true, "net_moment_μB_per_formula_unit": 0.0, "site_moments_μB": {"Cr": [2.67, -2.67], "V": [1.6, -1.6], "S": [0.09, -0.09, 0.05, -0.05, 0.0]}, "list_of_orders": [{"order": "parallel spins", "energy_meV_per_magnetic_atom": 0}, {"order": "spins opposed in none of the Cr–V pairs at 3.04 Å, 1/3 of the V–V pairs at 3.51 Å, 1/3 of the Cr–V pairs at 4.25 Å and 1/3 at 4.43 Å", "energy_meV_per_magnetic_atom": 7.2}, {"order": "the ground state's order (spins opposed in none of the Cr–V pairs at 3.04 Å, 2/3 of the V–V pairs at 3.51 Å, 1/3 of the Cr–V pairs at 4.25 Å and half at 4.43 Å)", "energy_meV_per_magnetic_atom": 7.3}, {"order": "spins opposed in all of the Cr–V pairs at 3.04 Å, none of the V–V pairs at 3.51 Å, none of the Cr–V pairs at 4.25 Å and half at 4.43 Å", "energy_meV_per_magnetic_atom": 19.3}, {"order": "Cr opposed to V (spins opposed in all of the Cr–V pairs at 3.04 Å, none of the V–V pairs at 3.51 Å, all of the Cr–V pairs at 4.25 Å and all at 4.43 Å)", "energy_meV_per_magnetic_atom": 65}]}, "ground_state": {"method": "r²SCAN", "program": "dft", "energy_above_hull_meV_per_atom": 31}, "notes_on_the_results": {"notes": ["By their coarse meshes of k-points, the list's energies can be several meV off.", "Another structure of this formula, one from Alexandria in space group P2_1/m, lies 20 meV per atom below the crystal.", "Spins are parallel out to 2.99 Å, and opposed in 2/3 of the V–V pairs at 3.47 Å and in 1/3 of the Cr–Cr pairs at 3.47 Å.", "This is the lowest state found from 18 collinear starts. The list's distances and energies, per Cr or V atom, are from rougher runs with fewer k-points, on the structure relaxed from parallel spins. With the two compared states relaxed and with the full k-points, this state lies 6.4 meV per Cr or V atom below parallel spins. The list leaves out further states, from +15.9 up. In the list, the state at +65 is a metal.", "In its magnetic order, a distortion strains the crystal by up to 1.6% and shifts atoms by up to 0.08 Å, which is averaged out in the structure that is given. Before that averaging, V has 6 S at 2.36 to 2.45 Å; Cr has 6 S at 2.36 to 2.45 Å.", "Without a U, the gap in r²SCAN of a compound with moments on an open d shell can be several times too narrow."]}}